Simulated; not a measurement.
{"formula": "Au(SeO3)Cl", "space_group": "P-1", "property": "point defect", "of": {"defect": "S on O's site", "site": ["O", "2i", 0.0864, 0.0043, 0.6831]}, "method": {"name": "HSE06 supercell at one k-point, with the atoms held where r²SCAN+rVV10 left them after a search in PBEsol, and corrected for its size", "program": "VASP 6.6.1, with our DFT code for the band gap and the permittivities, and pydefect 0.10.1 for the correction"}, "notes": ["VASP then ran HSE06 on four of the defect's structures and on the perfect cell, with the atoms held. Those are the states that were stable in r²SCAN or might become so, and the hybrid hasn't tested any other charge. The valence-band top is the perfect cell's highest level, moved by r²SCAN's step from its k-point to the true top, and the gap of 2.8 eV is HSE06's by our DFT code. These values leave out spin–orbit coupling, which hardly changes the ground state's gap.", "An electron that might trap itself beside it wasn't sought. Only the nearest neighbours are listed, so longer bonds may be left out.", "The remaining notes are on the crystal's structure and ground state.", "In our tests on compounds of Rh, Ir, Pd, Pt or Au with oxygen or a halogen, the gap in r²SCAN+rVV10 was typically 30 to 50% narrower than HSE06's, which may itself be too wide."], "caution": "Some of these results are doubtful; see the notes after them.", "structure": {"cell": {"a": 4.171, "b": 9.725, "c": 10.543, "alpha": 80.25, "beta": 87.65, "gamma": 86.92}, "sites": [["Au", "1a", 0, 0, 0], ["Au", "1b", 0, 0, 0.5], ["Au", "2i", 0.003, 0.5801, 0.1864], ["Se", "2i", 0.2212, 0.7134, 0.8982], ["Se", "2i", 0.3072, 0.1337, 0.7263], ["Cl", "2i", 0.2719, 0.1992, 0.432], ["Cl", "2i", 0.357, 0.497, 0.654], ["O", "2i", 0.0288, 0.7628, 0.2457], ["O", "2i", 0.0864, 0.0043, 0.6831], ["O", "2i", 0.0695, 0.3982, 0.1261], ["O", "2i", 0.0886, 0.1706, 0.0699], ["O", "2i", 0.3447, 0.6468, 0.0502], ["O", "2i", 0.3766, 0.0459, 0.8788]], "relaxed_in": "r²SCAN+rVV10", "starting_structure": "a measured one from the Crystallography Open Database"}, "values": {"host_band_gap_eV": 2.75, "stable_charges": [2, 1, 0], "transition_levels": [{"charges": "+2/+1", "above_valence_band_eV": 0.03, "below_conduction_band_eV": 2.72}, {"charges": "+1/0", "above_valence_band_eV": 0.42, "below_conduction_band_eV": 2.34}]}, "ground_state": {"method": "r²SCAN+rVV10", "program": "our DFT code", "energy_above_hull_meV_per_atom": 0, "magnetic_order": "none"}, "notes_on_the_results": {"notes": ["Charges from +2 to −2 were calculated, in a supercell of 72 atoms whose images lie 10.8 Å apart. There, at one mean-value k-point, away from Γ, VASP relaxed 19 defect structures with PBEsol, and then, with r²SCAN+rVV10, the best at each charge that the defect held. A relaxation stops, often at its first step in the second functional, once it is predicted to gain under 4 meV more in the first or 8 meV in the second, and that gain is counted. One that runs out of steps may have up to 50 meV left. The size correction (after Kumagai and Oba) uses a static permittivity of 4.0 to 8.3 by axis. Of three sites it is on the one that is lowest at a charge of 0, by 0.11 and 0.19 eV in PBEsol. Its other charges were started only there, and on another site its levels may differ. Of the six sites that O has, only three were calculated.", "As the Fermi level rises through the gap, the defect's charge goes from +2 to +1, then 0. (+2/+1) lies 0.03 eV above the valence-band top and 2.72 eV below the conduction-band bottom. (+1/0) lies 0.42 eV above the valence-band top and 2.34 eV below the conduction-band bottom. No negative state was found to be stable in the gap.", "Counting from the valence-band top, the study from r²SCAN+rVV10's energies, in the same gap, has (+2/+1) at 0.04 eV; (+1/0) at 0.58 eV.", "At a charge of 0, it has 1 Se at 2.21 Å and 1 Au at 2.23 Å, where O had 1 Se at 1.73 Å and 1 Au at 1.99 Å, and lies 0.5 Å off the site. At a charge of +1, with one unpaired electron and 80% of the atoms' spin on one S and one Cl, it has 1 Au at 2.21 Å and 1 Se at 2.29 Å, where O had 1 Se at 1.73 Å and 1 Au at 1.99 Å, and lies 0.5 Å off the site. At a charge of +2, it has 1 Cl at 2.12 Å and 1 Au at 2.26 Å, where O had 1 Se at 1.73 Å and 1 Au at 1.99 Å (of which 1 Se is now 2.75 Å away), and lies 1.3 Å off the site.", "That near the valence-band top, and at so high a charge, (+2/+1) may not lie in the gap at all, given the error of the correction for the cell's size.", "HSE06 often makes so wide a gap too narrow, by a few tenths of an eV or, in the widest, by over 2 eV, so levels may lie further from one edge or both than is given, and one just inside the true gap may be missed."], "on_the_method": {"known_error": "This sort of defect wasn't checked systematically, but donors' levels deeper than 0.1 eV were 0.3 eV from measured ones on average, and anion vacancies' 0.5 eV."}}, "run_times": {"this_property": ["Our DFT code, r²SCAN single point (24 atoms, 24 k-points): 25 s on 4 vCPUs (AMD EPYC).", "Our DFT code, r²SCAN single point (24 atoms, 96 k-points): 20 s on 16 vCPUs (AMD EPYC).", "Our DFT code, r²SCAN single point with band energies, 3 runs (24 atoms, 24 k-points): from 13 s (bands at 30 k-points) to 21 s (bands at 109 k-points) on 16 vCPUs (AMD EPYC), summing to 54 s.", "Our DFT code, HSE06 single point with band energies (24 atoms, 24 k-points, bands at 1 k-point): 4.6 min on 16 vCPUs (Intel Xeon).", "Our DFT code, r²SCAN single point with band energies (24 atoms, 56 k-points, bands at 4 k-points): 14 s on 16 vCPUs (Intel Xeon).", "Our DFT code, r²SCAN DFPT Γ-point phonons, permittivity and Born charges with their ground state (24 atoms, 40 k-points, further k-points of its own for the field's response): 4.0 min on 16 vCPUs (Intel Xeon).", "pydefect, finite-size charge corrections, 23 runs: 2 to 6 s each on 4 vCPUs, summing to 62 s.", "Its runs, timed or not, include those on the perfect crystal, and the semilocal search for the defect's structures."]}}